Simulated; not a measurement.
{"formula": "SrCd2Br6·8H2O", "space_group": "P2_12_12", "property": "orbital make-up of the electronic states", "method": {"name": "r²SCAN+rVV10, with Löwdin's projections of the states", "program": "our DFT code", "known_error": "In our tests on 61 crystals, our DFT code and VASP agreed within 0.05 eV on a centre and 1 point on a share nine times in ten, but another choice of orbitals often changes a share by 10 to 60% of itself, and typically moves a centre by 0.1 eV, or by 0.3 for an early metal's d and 0.7 for a metal's p."}, "notes": ["Our DFT code projects the states on free atoms' orbitals, made orthogonal by Löwdin's method, and our own script averages over energy, so counts and shares are approximate.", "A shell's centre is the mean energy of the middle 80% of its filled states, over all its element's atoms, and its marks are the means around their 10% and 90% points. Its count includes its share of the bonds, so a formally empty shell has one too.", "What a shell has below the lowest energy that is counted, as in the 2s bands of N, O and F, is left out, so its count can be short.", "In our tests against measurement (in arXiv:1505.05245 and arXiv:2007.11150), r²SCAN put the d states of Zn and Cd 1.6 to 3.2 eV too high.", "Energies are from the valence-band top, and states are counted down to −12 eV, or −17 for Cd 4d. A shell may have gaps between its marks, so its centre is a mean and needn't be a level. Weight in a distant band can pull a mark far out, and the centre too.", "The shares of the highest filled and the lowest empty state are means over any states that are degenerate with them. Those within 0.3 eV can differ, since a flatter band nearby can outweigh that state.", "The empty d shell of Sr is projected on for the shares, and not for the counts.", "The d shell of Sr is wide enough to take in part of the neighbours' states, so its weight in the filled states can be too high.", "These states are calculated without spin–orbit coupling, which would split Br 4p.", "The remaining notes are on the crystal's structure and ground state.", "The gap in r²SCAN+rVV10 is typically 20 to 30% too narrow, by our tests."], "caution": "Some of these results are doubtful; see the notes after them.", "structure": {"cell": {"a": 4.09, "b": 24.381, "c": 8.686}, "sites": [["Sr", "2a", 0, 0, 0.1904], ["Cd", "4c", -0.0164, 0.3033, 0.3563], ["O", "2a", 0, 0, 0.4841], ["O", "2b", 0, 0.5, 0.01], ["O", "4c", 0.0128, 0.9113, 1.0159], ["O", "4c", 0.0017, 0.351, 0.8824], ["O", "4c", -0.0038, 0.5613, 0.7048], ["H", "4c", -0.0982, 0.973, 0.5525], ["H", "4c", -0.001, 0.5993, 0.7445], ["H", "4c", -0.0328, 0.5643, 0.5939], ["H", "4c", -0.0194, 0.5311, 0.08], ["H", "4c", 0.0213, 0.0898, 0.9052], ["H", "4c", 0.2036, 0.6391, 0.933], ["H", "4c", 0.0053, 0.3113, 0.8699], ["H", "4c", 0.1932, 0.8851, 1.0371], ["Br", "4c", 0.0319, 0.5854, 0.3089], ["Br", "4c", -0.0144, 0.2152, 0.847], ["Br", "4c", -0.0193, 0.1876, 0.4215]], "relaxed_in": "r²SCAN+rVV10", "starting_structure": "a calculated one from the Materials Project"}, "values": {"filled_shells": {"Cd 4d": {"electrons_per_atom": 10.0, "centre_eV": -6.91, "lower_mark_eV": -7.1, "upper_mark_eV": -6.8}, "O 2p": {"electrons_per_atom": 5.0, "centre_eV": -4.41, "lower_mark_eV": -8.0, "upper_mark_eV": -1.9}, "H 1s": {"electrons_per_atom": 0.4, "centre_eV": -7.3, "lower_mark_eV": -8.4, "upper_mark_eV": -4.1}, "Br 4p": {"electrons_per_atom": 5.6, "centre_eV": -1.15, "lower_mark_eV": -2.9, "upper_mark_eV": -0.2}}, "shares_within_0.3_eV_of_the_valence_band_top_percent": {"Br 4p": 95, "Cd 4d": 3, "O 2p": 2, "the rest": 1}, "shares_within_0.3_eV_of_the_conduction_band_bottom_percent": {"Br 4p": 18, "H 1s": 8, "O 2p": 1, "the rest": 72}, "shares_of_the_highest_filled_state_percent": {"Br 4p": 95, "Cd 4d": 4}, "shares_of_the_lowest_empty_state_percent": {"Br 4p": 15, "H 1s": 10, "O 2p": 1, "the rest": 74}}, "ground_state": {"method": "r²SCAN+rVV10", "program": "our DFT code", "energy_above_hull_meV_per_atom": 0, "magnetic_order": "none"}, "notes_on_the_results": {"notes": ["The rest of the states lies in shells that aren't named, such as most elements' outer s, or in no orbital, as between the atoms. At the conduction-band bottom it is so large that the named shells are a poor description. Most metals' empty p shells aren't projected on, so their neighbours' counts and shares take in part of that weight."]}, "run_times": {"this_property": ["Our DFT code, r²SCAN+rVV10 single point with density of states, 2 runs (66 atoms, 54 k-points, 294-point k-mesh for the density of states): 6.0 to 6.5 min each on 16 vCPUs (Intel Xeon).", "Of these, the runs added for the analysis of the shells (methods run: r²SCAN+rVV10) used 97 vCPU-minutes.", "Of these, the runs added for the analysis of the band edges (methods run: r²SCAN+rVV10) used 1.7 vCPU-hours.", "A calculation may also rest on runs that weren't added for it."]}}